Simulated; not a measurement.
{"material": "amorphous SiO₂/largely crystalline HfO₂ with an oxide layer of 75% Ba and 25% Lu", "family": "dipole layers between amorphous silica and largely crystalline hafnia", "design": {"dopant": "Ba", "codopant": "Lu", "share": 25}, "added_cations_1e14_per_cm2": {"Ba": 5.44, "Lu": 1.81}, "method": "Learned potentials made this structure. NEP89 quenched the two films, and PET-MAD relaxed them, and then, with every mass set to 25 u, melted the middle of the stack at 5000 K, held it at 3200 K for 4.5 ps, cooled it to 1400 K in 9 ps and then to 100 K, and relaxed it. r²SCAN at 500 eV (PAW, Γ point, dipole correction) then relaxed it for up to 12 steps, towards 0.12 eV/Å. Atoms tagged 0 stayed where the potentials put them, and those tagged 2 moved as one body. The undoped stacks' and crystalline oxides' values were calculated beforehand in the DFT code, with the same PAW files. A threshold shift is the vacuum step of a blank, which is the same stack with a layer of HfO₂, less this stack's.", "check_against_measurements": "This method missed its check: for six elements, differences between mean shifts were 0.32 V off, where 0.25 was allowed and predicting no change gives 0.44. That supports a large change's direction, and not its size. The other quantities are unchecked. No measured shift was compared for Ba. No measured shift was compared for Lu.", "limits": "There is no silicon channel, gate metal or fixed charge, and the layer was put at the interface by hand. The potentials have no explicit long-range electrostatics. PET-MAD's energies favour large dipoles more than r²SCAN's do, so it probably exaggerates differences between layers. The slab's free faces can set its gap. The melt's height is fixed by an assumed volume for each oxide, which the added thickness mostly repeats.", "note": "This is one small glass. Its step scatters from glass to glass by 0.6 to 1.2 V, depending on the layer, so only the mean of many is a prediction. A state's shares are as the DFT code divides it among the atoms, and another division would give other shares.", "zero_of_the_shifts": "The blank only adds HfO₂ to HfO₂, which should shift nothing, yet its vacuum step lies 0.26 ± 0.05 V from that of the stack with no layer, for an unknown cause. So the zero of these shifts is unsure by about that much, and those from the blank were mostly more negative than the measured ones.", "threshold_shift_of_all_cells_V": {"mean": -1.091, "standard_error": 0.083, "cells": 128, "mean_from_the_stack_with_no_layer": -0.827}, "r2SCAN": {"vacuum_step_hafnia_less_silica_eV": -0.31, "slab_gap_eV": 4.205, "highest_filled_state_shares": {"Si": 0.0, "O": 0.91, "Hf": 0.03, "Ba": 0.03, "Lu": 0.03}, "lowest_empty_state_shares": {"Si": 0.15, "O": 0.67, "Hf": 0.04, "Ba": 0.12, "Lu": 0.02}, "threshold_shift_V": -1.531, "largest_force_left_eV_per_angstrom": 0.11, "dopants": {"Ba": {"effective_coordination_number": 5.99, "oxygen_bond_angstrom": 2.733, "share_of_its_oxygens_on_Si": 0.38, "share_of_its_oxygens_on_Hf": 0.62}, "Lu": {"effective_coordination_number": 5.45, "oxygen_bond_angstrom": 2.241, "share_of_its_oxygens_on_Si": 0.18, "share_of_its_oxygens_on_Hf": 0.82}}, "Si_O_Si_bridges": 45, "oxygens_on_one_Si": 6, "O_O_bonds": 0}, "structure_from_the_learned_potentials": {"cell_angstrom": [10.5, 10.5, 30.0], "elements": "Si O O O O Si Si O O O Si O Si O O Si Si O Si Si O O O O O O O Si O O Si O O O O O O O Si O Si Si O O Si O Si O O O O Si O O O O Si O O O Si O O Si O O Si O O Si Si Si O O O O Hf O O Hf Hf O O O O O Hf O O O O O Hf O O O Hf O O O O O O Hf O O Hf Hf Hf O O O O O Hf O O Hf Hf Hf O O Hf O O Hf O O O O Hf Hf O O Hf O Hf O Hf Hf O Hf Hf O O O Ba Ba O O Ba O O Lu Lu O O Ba Ba O Ba", "tags": "11111010010010001101010101001101001111001001101010010010000111100101101111211121121112111212112221221111212212122111111222222121212211222212222211111111111111111", "positions_angstrom": [[1.46, 1.346, 13.034], [4.199, 7.67, 12.393], [2.658, 8.602, 10.58], [8.49, 9.621, 12.748], [0.355, 4.7, 12.754], [1.683, 9.349, 6.123], [9.171, 6.814, 9.829], [3.358, 4.165, 8.719], [4.925, 0.256, 5.88], [8.392, 7.831, 10.834], [9.61, 0.079, 6.307], [5.833, 0.377, 8.347], [3.932, 2.383, 11.594], [0.012, 7.313, 8.999], [5.95, 8.423, 5.551], [5.747, 9.278, 8.617], [8.623, 2.229, 10.19], [1.337, 0.174, 9.982], [7.364, 8.308, 6.395], [6.241, 2.766, 12.218], [2.105, 6.207, 7.966], [2.514, 2.464, 12.415], [8.967, 1.576, 6.129], [1.244, 1.661, 14.568], [4.511, 8.769, 7.672], [5.3, 8.707, 10.113], [7.072, 8.589, 7.978], [4.584, 9.181, 6.078], [8.874, 0.66, 10.585], [2.209, 10.444, 12.516], [1.116, 0.447, 8.428], [4.916, 3.699, 11.774], [8.209, 4.13, 6.819], [3.106, 8.949, 5.4], [6.989, 7.582, 13.248], [1.704, 6.969, 13.047], [7.304, 2.713, 10.995], [9.947, 3.13, 10.609], [8.014, 2.541, 7.051], [8.266, 6.064, 8.72], [8.341, 7.937, 12.504], [0.682, 6.831, 7.595], [0.907, 7.991, 6.516], [9.56, 7.093, 13.18], [3.234, 7.056, 13.664], [1.533, 2.036, 8.413], [9.576, 10.412, 11.822], [8.243, 2.182, 8.623], [1.524, 4.929, 10.329], [2.145, 10.183, 7.435], [6.48, 2.259, 6.644], [1.646, 9.656, 11.178], [10.131, 0.107, 7.865], [10.202, 5.732, 6.939], [5.166, 1.411, 12.219], [7.892, 6.78, 6.226], [8.597, 5.654, 7.17], [3.987, 2.076, 7.453], [8.492, 9.428, 5.988], [9.567, 5.647, 10.837], [0.156, 4.525, 11.123], [3.805, 6.404, 10.023], [10.394, 1.13, 12.552], [5.31, 1.259, 7.084], [0.48, 10.253, 5.429], [3.597, 1.974, 10.079], [3.064, 2.584, 8.651], [3.285, 8.126, 14.879], [0.139, 9.202, 11.546], [2.675, 5.5, 9.286], [4.061, 7.818, 10.772], [0.363, 6.192, 13.566], [9.274, 0.01, 18.77], [5.385, 3.086, 18.604], [1.998, 9.29, 22.786], [6.826, 0.37, 16.016], [5.687, 1.671, 16.967], [5.009, 8.321, 19.871], [8.996, 9.29, 22.785], [3.783, 9.631, 19.177], [1.764, 6.648, 20.505], [3.748, 8.964, 24.599], [1.976, 0.264, 18.827], [2.353, 8.155, 19.318], [0.312, 0.077, 20.927], [1.994, 1.318, 22.585], [0.33, 4.048, 19.0], [0.298, 5.254, 20.94], [3.669, 5.63, 20.714], [5.497, 4.039, 22.785], [3.524, 5.289, 17.35], [8.998, 4.042, 22.788], [5.792, 6.689, 20.566], [0.877, 8.451, 17.161], [3.747, 1.271, 24.539], [0.246, 6.523, 24.55], [3.749, 10.403, 23.068], [4.1, 1.776, 15.921], [7.248, 6.522, 24.544], [1.998, 4.042, 22.784], [0.177, 7.884, 20.703], [7.186, 0.315, 20.952], [3.682, 0.208, 20.941], [5.688, 1.716, 20.373], [0.25, 3.712, 24.598], [0.394, 5.926, 15.148], [5.497, 7.818, 24.175], [0.246, 10.405, 23.069], [7.206, 4.362, 18.313], [7.246, 3.712, 24.6], [0.089, 2.498, 20.255], [0.246, 8.966, 24.598], [8.995, 1.318, 22.588], [5.344, 0.549, 18.733], [3.878, 4.318, 19.069], [5.709, 5.582, 18.886], [2.173, 3.171, 18.863], [8.995, 1.161, 20.393], [8.993, 6.634, 20.439], [8.996, 7.818, 24.176], [8.998, 6.57, 22.591], [3.749, 6.522, 24.547], [5.497, 2.567, 24.174], [5.495, 1.317, 22.589], [0.247, 1.272, 24.541], [2.05, 1.58, 20.403], [7.245, 8.963, 24.599], [4.044, 8.97, 17.308], [5.495, 6.565, 22.591], [9.333, 7.697, 18.604], [8.997, 2.567, 24.174], [1.996, 7.819, 24.179], [3.885, 2.724, 20.624], [7.315, 5.323, 21.015], [0.248, 5.157, 23.076], [5.498, 9.289, 22.783], [3.748, 5.156, 23.074], [7.248, 1.271, 24.546], [0.297, 9.159, 19.047], [7.248, 5.154, 23.073], [1.996, 6.57, 22.594], [1.997, 2.567, 24.171], [7.248, 10.405, 23.072], [3.747, 3.713, 24.599], [6.956, 3.065, 13.591], [9.004, 5.099, 19.016], [5.659, 9.767, 13.924], [6.294, 5.419, 14.692], [3.772, 5.643, 14.17], [10.305, 3.863, 17.101], [2.266, 10.357, 16.01], [7.432, 7.821, 20.456], [1.248, 5.876, 18.623], [9.805, 6.189, 17.082], [2.73, 7.293, 17.14], [7.737, 5.793, 16.836], [7.014, 3.199, 16.656], [8.92, 2.221, 15.334], [7.127, 8.991, 18.141], [7.572, 2.577, 19.717], [2.375, 3.86, 15.514]]}, "structure_after_r2SCAN": {"cell_angstrom": [10.5, 10.5, 30.0], "elements": "Si O O O O Si Si O O O Si O Si O O Si Si O Si Si O O O O O O O Si O O Si O O O O O O O Si O Si Si O O Si O Si O O O O Si O O O O Si O O O Si O O Si O O Si O O Si Si Si O O O O Hf O O Hf Hf O O O O O Hf O O O O O Hf O O O Hf O O O O O O Hf O O Hf Hf Hf O O O O O Hf O O Hf Hf Hf O O Hf O O Hf O O O O Hf Hf O O Hf O Hf O Hf Hf O Hf Hf O O O Ba Ba O O Ba O O Lu Lu O O Ba Ba O Ba", "tags": "11111010010010001101010101001101001111001001101010010010000111100101101111211121121112111212112221221111212212122111111222222121212211222212222211111111111111111", "positions_angstrom": [[1.594, 1.222, 12.967], [4.408, 7.579, 12.28], [2.755, 8.552, 10.489], [8.638, 9.517, 12.759], [0.436, 4.584, 12.673], [1.683, 9.349, 6.123], [9.194, 6.76, 9.842], [3.358, 4.165, 8.719], [4.925, 0.256, 5.88], [8.455, 7.741, 10.897], [9.61, 0.079, 6.307], [5.833, 0.377, 8.347], [4.024, 2.301, 11.543], [0.012, 7.313, 8.999], [5.95, 8.423, 5.551], [5.747, 9.278, 8.617], [8.668, 2.146, 10.178], [1.383, 0.138, 9.96], [7.364, 8.308, 6.395], [6.301, 2.675, 12.21], [2.105, 6.207, 7.966], [2.6, 2.373, 12.354], [8.967, 1.576, 6.129], [1.449, 1.502, 14.51], [4.511, 8.769, 7.672], [5.373, 8.69, 10.089], [7.072, 8.589, 7.978], [4.584, 9.181, 6.078], [8.941, 0.577, 10.571], [2.329, 10.332, 12.443], [1.116, 0.447, 8.428], [4.996, 3.611, 11.724], [8.209, 4.13, 6.819], [3.106, 8.949, 5.4], [7.24, 7.426, 13.406], [1.958, 6.797, 12.777], [7.376, 2.628, 10.998], [10.013, 3.022, 10.565], [8.014, 2.541, 7.051], [8.266, 6.064, 8.72], [8.523, 7.824, 12.572], [0.682, 6.831, 7.595], [0.907, 7.991, 6.516], [9.837, 7.03, 13.135], [3.46, 6.874, 13.485], [1.533, 2.036, 8.413], [9.67, 10.312, 11.788], [8.243, 2.182, 8.623], [1.522, 4.906, 10.279], [2.145, 10.183, 7.435], [6.48, 2.259, 6.644], [1.733, 9.576, 11.111], [10.131, 0.107, 7.865], [10.202, 5.732, 6.939], [5.234, 1.316, 12.169], [7.892, 6.78, 6.226], [8.597, 5.654, 7.17], [3.987, 2.076, 7.453], [8.492, 9.428, 5.988], [9.568, 5.529, 10.781], [0.18, 4.433, 11.063], [3.862, 6.361, 9.964], [10.515, 1.024, 12.514], [5.31, 1.259, 7.084], [0.48, 10.253, 5.429], [3.64, 1.927, 10.032], [3.064, 2.584, 8.651], [3.504, 7.938, 14.698], [0.233, 9.11, 11.474], [2.675, 5.5, 9.286], [4.154, 7.768, 10.703], [0.636, 6.086, 13.42], [9.995, -0.172, 18.486], [6.05, 2.861, 18.435], [2.707, 9.04, 22.482], [7.404, 0.263, 15.799], [6.24, 1.528, 16.723], [5.71, 8.073, 19.444], [9.706, 9.04, 22.481], [4.466, 9.409, 18.831], [2.455, 6.422, 20.216], [4.458, 8.714, 24.295], [2.659, 0.051, 18.545], [3.036, 7.948, 19.049], [1.015, -0.164, 20.632], [2.703, 1.068, 22.281], [1.015, 3.828, 18.734], [1.013, 5.015, 20.643], [4.355, 5.413, 20.429], [6.206, 3.789, 22.481], [4.243, 5.074, 17.022], [9.707, 3.792, 22.484], [6.463, 6.488, 20.272], [1.478, 8.246, 16.948], [4.456, 1.021, 24.235], [0.955, 6.273, 24.245], [4.458, 10.153, 22.764], [4.63, 1.551, 15.691], [7.957, 6.272, 24.24], [2.708, 3.792, 22.479], [0.88, 7.644, 20.472], [7.88, 0.078, 20.637], [4.432, -0.022, 20.615], [6.328, 1.456, 20.113], [0.959, 3.462, 24.294], [0.875, 5.81, 14.968], [6.206, 7.568, 23.871], [0.956, 10.155, 22.765], [7.876, 4.154, 18.154], [7.955, 3.462, 24.296], [0.802, 2.27, 19.979], [0.956, 8.716, 24.294], [9.704, 1.068, 22.284], [5.998, 0.334, 18.431], [4.545, 4.118, 18.786], [6.349, 5.362, 18.612], [2.858, 2.95, 18.534], [9.68, 0.962, 20.108], [9.666, 6.428, 20.181], [9.706, 7.568, 23.871], [9.708, 6.32, 22.287], [4.458, 6.272, 24.243], [6.206, 2.317, 23.87], [6.204, 1.067, 22.284], [0.956, 1.022, 24.237], [2.746, 1.364, 20.119], [7.955, 8.713, 24.295], [4.654, 8.806, 16.922], [6.204, 6.315, 22.287], [9.989, 7.522, 18.41], [9.706, 2.317, 23.87], [2.706, 7.569, 23.874], [4.519, 2.509, 20.37], [7.986, 5.082, 20.678], [0.957, 4.907, 22.772], [6.207, 9.039, 22.478], [4.457, 4.906, 22.769], [7.957, 1.021, 24.241], [0.978, 8.95, 18.849], [7.957, 4.904, 22.769], [2.705, 6.32, 22.29], [2.707, 2.317, 23.866], [7.958, 10.155, 22.767], [4.456, 3.463, 24.294], [7.03, 2.967, 13.571], [9.709, 4.89, 18.778], [5.859, 9.596, 14.007], [6.503, 5.239, 14.867], [4.0, 5.468, 13.978], [10.923, 3.642, 16.858], [2.649, 10.251, 15.881], [8.098, 7.606, 20.225], [1.956, 5.653, 18.322], [10.404, 6.022, 16.895], [3.312, 7.096, 16.839], [8.36, 5.622, 16.684], [7.525, 3.095, 16.447], [9.324, 2.132, 15.033], [7.843, 8.864, 17.901], [8.272, 2.34, 19.428], [2.776, 3.646, 15.382]]}, "run_times": ["melt and quench of 2 cells with the learned potential PET-MAD, 64 runs (161 atoms): 1,954 to 5,116 s each on 4 vCPUs (AMD EPYC, Intel Xeon).", "r²SCAN relaxation, 128 runs (161 atoms): 110 to 1,022 s each on 16 vCPUs (AMD EPYC, Intel Xeon).", "HSE06 single point, 4 runs (161 atoms): 421 to 685 s each on 16 vCPUs (AMD EPYC, Intel Xeon)."]}